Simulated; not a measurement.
{"formula": "TlAuUS3", "space_group": "Cmcm", "property": "effective masses", "method": {"name": "r²SCAN+rVV10 without spin–orbit coupling or phonons, as the bare bands' conductivity masses, averaged over each edge's carriers at 300 K", "program": "The DFT code and BoltzTraP2 26.3.1"}, "notes": ["A carrier's mass is the harmonic mean over directions.", "The distance to the next band is the least at one k-point, among the states within 0.1 eV of the edge.", "The masses are averaged over magnetic domains.", "The moments are held in their order, which a real crystal may have lost at 300 K. Another order, even of nearly the same energy, can halve or double a heavy mass.", "In reality an actinide's 5f bands are much changed by spin–orbit coupling and by correlation, which are left out, so the figures for any edge that is made of them are only a rough guide.", "The remaining notes are on the crystal's structure and ground state.", "A partly filled 5f shell has several states in r²SCAN, and a calculation can end in one that is up to 0.1 eV per atom above the lowest, with another gap and another ranking of the magnetic orders.", "The ground state's moments on uranium are the spins alone, without the orbital moments that spin–orbit coupling brings. The real moments on uranium, and their order, may be quite different, or they may vanish.", "r²SCAN puts the filled 5f levels of uranium too high and the empty ones too low, so the real gap may be much wider than r²SCAN's.", "With spin–orbit coupling a gap in r²SCAN+rVV10 is usually too narrow, so it needn't be nearer the real one than the gap without.", "r²SCAN+rVV10 can choose the wrong magnetic order, or give one to a crystal that really has none."], "caution": "Some of these results are doubtful; see the notes after them.", "structure": {"cell": {"a": 4.127, "b": 13.951, "c": 10.338}, "sites": [["Tl", "4c", 0, 0.2747, 0.25], ["Au", "4c", 0, 0.5978, 0.25], ["U", "4a", 0, 0, 0], ["S", "4c", 0, 0.9452, 0.25], ["S", "8f", 0, 0.372, 0.5268]], "relaxed_in": "r²SCAN+rVV10", "starting_structure": "a calculated one from the Alexandria database"}, "values": {"electron_mass_mₑ": 3.6, "electron_masses_by_direction_mₑ": {"along a": 2.7, "along c": 3.1, "along b": 7.6}, "electron_density_of_states_mass_mₑ": 4.6, "effective_density_of_conduction_states_at_300_K_per_cm3": 2.5e+20, "distance_to_the_next_conduction_band_of_its_spin_eV": 0.01, "hole_mass_mₑ": 6.0, "hole_masses_by_direction_mₑ": {"along c": 5.7, "along b": 6.0, "along a": 6.3}, "hole_density_of_states_mass_mₑ": 6.0, "effective_density_of_valence_states_at_300_K_per_cm3": 3.7e+20, "distance_to_the_next_valence_band_of_its_spin_eV": 0.0}, "ground_state": {"method": "r²SCAN+rVV10", "program": "dft", "energy_above_hull_meV_per_atom": 19, "magnetic_order": "antiferromagnetic"}, "notes_on_the_results": {"notes": ["The gap of these bands, 0.70 eV, is well under HSE06's, 1.63, so their edges may be other states than the real ones, or have other shapes.", "The magnetic cell is twice as large as the crystal's primitive cell. That folds the bands, so the next band can be the same one, brought from another wavevector.", "The remaining notes are on the crystal's structure and ground state.", "In its magnetic order, a distortion strains the crystal by up to 0.4% and shifts atoms by up to 0.04 Å, which is averaged out in the structure that is given."], "on_the_method": {"known_error": "We have no test on magnets or on bands as narrow as its electrons' and holes', whose masses depend strongly on the functional, and whose real carriers often hop as small polarons."}}, "run_times": {"this_property": ["r²SCAN+rVV10 single point with band energies, 7 runs (24 atoms, 144 k-points, spin-polarised): from 62 s (bands at 9 k-points) to 3.5 min (bands at 320 k-points) on 16 vCPUs (Intel Xeon), summing to 15 min.", "BoltzTraP2, band interpolation and Boltzmann transport (24 atoms, 22 bands, 474 irreducible k-points): 13 s on 4 vCPUs (AMD EPYC).", "Together these used 4.0 vCPU-hours."]}}